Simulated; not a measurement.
{"subject": "ZnO with Al on 6.25% of the Zn sites (2.6×10²¹ cm⁻³)", "series": ["Dopants on 6.25% of the Zn sites of ZnO (2.6×10²¹ cm⁻³)", "Al on Zn in ZnO"], "host": {"name": "ZnO", "space_group": "P6_3mc", "conventional_vectors_ang": {"a": [3.235, 0.0, 0.0], "b": [-1.618, 2.802, 0.0], "c": [0.0, 0.0, 5.212]}, "about": "Its lattice was relaxed beforehand in our DFT code, with r²SCAN.", "conduction_edge_at": "Γ", "valence_edge_at": "Γ"}, "cell": {"about": "One neutral dopant in a periodic cell with the undoped lattice, so the dopants form an ordered array, all of them substitutional, with no pairs, clusters or compensating defects. It doesn't show whether so much can be dissolved, or how much of it would be active in a real sample. In particular, one neutral dopant can't form a negative DX centre by taking another's electron.", "formula": "Zn15O16Al", "nearest_dopants_apart_ang": 6.5, "vectors_ang": [[6.471, 0.0, 0.0], [3.235, 5.604, 0.0], [0.0, 0.0, 10.423]]}, "structure": {"method": "r²SCAN in VASP 6.6.1 (our patched build), on a k-mesh of 4×4×4, shifted off Γ, with our own optimiser. PBEsol first relaxed 6 starts with no symmetry in a cell of 72 atoms: the dopant on its site, with its neighbours moved out or in, with a bond broken in either of two ways, and shaken. r²SCAN then relaxed the lowest few there, each with the symmetry that it nearly had, and the best once more with no symmetry and a bond stretched. The lowest, and up to three others that might be lower at this concentration, were then relaxed in this cell. A form with less symmetry is taken only if it's lower by about 0.03 eV. In r²SCAN, a dopant whose valence differs from the replaced atom's began with a moment, and unless one is given lost it, or was lower without it. A hybrid's own relaxation, which wasn't run, might trap a carrier that this leaves free.", "site": "Zn site, beside 4 O", "point_group": "3m", "keeps_the_site's_symmetry": true, "dopant's_move_ang": 0.01, "bonds_ang": ["O 1.787", "O 1.802", "O 1.802", "O 1.802"], "the_replaced_atom's_bonds_ang": ["O 1.971", "O 1.971", "O 1.971", "O 1.978"], "atoms_near_the_dopant_ang": ["Al 0.000 0.000 0.000", "O 0.000 0.000 1.787", "O -1.481 -0.855 -0.568", "O 0.000 1.710 -0.568", "O 1.481 -0.855 -0.568", "Zn -1.623 -0.937 2.600", "Zn 0.000 1.874 2.600", "Zn 1.623 -0.937 2.600", "Zn -1.612 -0.931 -2.621", "Zn 0.000 1.862 -2.621", "Zn 1.612 -0.931 -2.621", "O 0.000 0.000 -3.227", "Zn 3.235 0.018 -0.001", "Zn 1.602 -2.811 -0.001"]}, "lattice_strain": {"method": "r²SCAN in VASP 6.6.1 (our patched build): the doped cell's stress, less the undoped cell's and corrected for the plane waves' cutoff and the forces left on its atoms, over the host's stiffness. This is the strain that would free the cell, to first order, averaged over the dopant's orientations. It includes the free carriers' own effect. The bands below are at the undoped lattice, and the gap's further change is the undoped host's under this strain, in r²SCAN.", "known_error": "Against measured lattices, for 17 dopants in Si, Ge, diamond, GaAs, GaSb and two oxides, the median error in the strain over the dopants' density was 0.25 Å³, or 9%, with every sign right, which passed our check. In those oxides, Nb's in SrTiO₃ was 1% too large, and Sn's in In₂O₃ 37% too small. It has no layered host.", "mean_linear_strain_percent": -0.033, "by_axis_percent": {"across c": -0.128, "along c": 0.156}, "linear_strain_over_the_dopants'_density_ang3": -0.13, "gap's_further_change_eV": -0.002}, "bands": {"method": "Each method is a self-consistent run in VASP 6.6.1 (our patched build) on the structure above, with a Gaussian smearing of 0.08 eV and no spin–orbit coupling. Our own script unfolds its orbitals by projecting them on the host's Bloch states. A doped cell's band edge is where most of the weight of the host's edge state has gone, so the dopant's own states may lie in the gap beyond it. Where the dopant splits degenerate states, an edge or valley is the mean of those that fold onto one k-point of the cell. Changes are from the same cell with no dopant, and an edge's own shift is against the mean potential at the cores of the host's atoms beyond the dopant's neighbours. A share on an atom is that of the weight within all the atoms' spheres. Carriers count as free where over half of their orbital (or 35%, if that gives a whole number of them) lies on the host's few states nearest the edge, or nearly all on its nearest dozen, and the edge itself holds some. Two filled orbitals that share one such state evenly count as one. The plane waves reach 430 eV, with the PAW files Al_GW, O_GW and Zn_GW. The undoped host's Fermi surface for that many carriers comes from fine k-meshes of its primitive cell, in the same method, at 0 K, and gives the rigid bands' values. The unfolded band's shift and slope at one pair of k-points then give the values with the dopant, and those with the same carriers in a uniform background in its place. Those points lie away from the array's Bragg planes, on HSE06's surface for the nearest of 0.5, 1, 2 or 3 carriers in the cell. An ordered array also slows an orbital just by mixing in the host's states that it folds nearby, as a random alloy wouldn't. So the slope is divided by that which the same mixture of up to 14 of the nearest would have in the rigid bands. The Fermi level and the edges keep the array's repulsion between those states, except among nearly level ones, whose mean is taken. The optical mass is ne²/ε₀ωp², with ωp unscreened, so a measured plasma edge lies lower by about √ε∞. It has no enhancement by phonons. None of these functionals has the carriers' dynamical screening, which narrows a real doped crystal's gap, and only the hybrid has part of their exchange. The absorption edge is the lowest vertical transition that the carriers don't block, whether or not it's allowed, with no excitons or band tails. The band that holds no carriers is taken to shift as its edge does. The array folds host states near the conduction edge onto each other, and the dopant's self-consistent potential mixes them. The scattering potential is the root-mean-square matrix element between those that first become nearly level, about 1.05 eV from the edge and 0.60 Å⁻¹ apart, times the cell's volume. Where a second band is nearly level at the same wavevector, the mean includes the element with it too, which may be zero by symmetry. In the Born approximation the rate of scattering between them goes as its square. It isn't a mobility, and says nothing of scattering between other states. It's left out where the dopant mixes them strongly with further levels.", "known_error": "The masses missed our check against measured plasma energies: for 10 pairs of host and dopant, HSE06's median error was 32%, and the meta-GGAs' 19 to 34%. In HSE06, Mo in In₂O₃ got no mass, and counts as a miss. P in Ge was within 1%, Sn in In₂O₃ about 10% too light, C in GaAs 45% too heavy, and Nb in SrTiO₃ 65% too light. Two labs' masses for Al in ZnO themselves differ by a factor of 1.8. The rise of the absorption edge, or of the Fermi level over the valence edge, missed our check: for 10 donors in oxides and GaN, HSE06's was always above the measured one, by a median of 0.24 eV, or 82%, and the meta-GGAs' by 0.23 to 0.29 eV. It had the right order in 39 of the 41 pairs of one lab's samples that differ by over 0.05 eV. The gap's narrowing by carriers missed our check: for Si in β-Ga₂O₃ and Zn in GaAs, HSE06 gave only about 12% of that inferred from measurements, and the meta-GGAs about 5%. In our tests on F in ZnO and Al in Si, a cutoff of 620 eV with finer grids moved the meta-GGAs' change of gap, Fermi level and mass by at most 1%. For Al in 54 atoms of Si, a finer k-mesh moved HSE06's by 3%, 1% and under 1%. The array's shape matters. For 147 dopants in two shapes of cell, scaled to one concentration, r²SCAN's change of gap differed by a median of 0.012 eV (28% of it), and for one in ten by over 0.04 eV, or more than its own size. Between two shapes of cell, for 120 donors and acceptors in r²SCAN, the dopant's effect on the Fermi level differed by a median of 0.006 eV (2% of its depth), and for one in ten by over 0.04 eV (9%). Its effect on the mass differed by under 4% of the mass for nine in ten.", "HSE06, a screened hybrid": {"k_mesh": "3×3×3, through Γ", "spin": "It was run without spin.", "outcome": "Each dopant gives 1 free electron to the host's conduction band, or 2.6×10²¹ cm⁻³.", "undoped_gap_eV": 2.514, "gap_change_eV": -0.3, "conduction_edge": {"shift_eV": -0.349, "weight_kept_percent": 99, "on_the_dopant_percent": 2.5}, "valence_edge": {"shift_eV": -0.049, "weight_kept_percent": 76, "on_the_dopant_percent": 0.1, "split_between": [{"shift_eV": -0.621, "weight_percent": 9}, {"shift_eV": -0.049, "weight_percent": 75}]}, "free_electrons": {"with_the_dopant": {"fermi_level_above_the_conduction_edge_eV": 1.807, "fermi_level_above_the_valence_edge_eV": 4.021, "absorption_edge's_rise_eV": 1.742, "optical_mass_in_electron_masses": 0.538, "unscreened_plasma_energy_eV": 2.6}, "undoped_in_a_uniform_background": {"gap_change_eV": -0.273, "fermi_level_above_the_conduction_edge_eV": 1.854, "absorption_edge's_rise_eV": 1.816, "optical_mass_in_electron_masses": 0.53, "unscreened_plasma_energy_eV": 2.62}, "undoped_with_rigid_bands": {"fermi_level_above_the_conduction_edge_eV": 1.76, "absorption_edge's_rise_eV": 1.995, "optical_mass_in_electron_masses": 0.55, "optical_mass_by_axis": {"across c": 0.557, "along c": 0.537}, "unscreened_plasma_energy_eV": 2.57, "states_at_the_fermi_level_per_eV_cm3": 3.1e+21}}, "band_at_the_fermi_surface": {"slope_over_the_undoped_band's": 1.02, "with_only_the_seven_nearest_put_down_to_the_array": 1.02, "with_the_array's_own_slowing": 1.02, "weight_kept_percent": 97, "on_the_dopant_percent": 1.8, "mostly_in_its_shell": "s", "on_the_replaced_atom_when_undoped_percent": 2.7}, "scattering_potential_for_electrons_eV_ang3": 25.0}, "r²SCAN, a meta-GGA": {"k_mesh": "6×6×6, shifted off Γ", "spin": "It was run without spin.", "outcome": "Each dopant gives 1 free electron to the host's conduction band, or 2.6×10²¹ cm⁻³.", "undoped_gap_eV": 1.232, "gap_change_eV": -0.078, "conduction_edge": {"shift_eV": -0.12, "weight_kept_percent": 99, "on_the_dopant_percent": 2.4}, "valence_edge": {"shift_eV": -0.042, "weight_kept_percent": 75, "on_the_dopant_percent": 0.1, "split_between": [{"shift_eV": -0.607, "weight_percent": 9}, {"shift_eV": -0.042, "weight_percent": 75}]}, "free_electrons": {"with_the_dopant": {"fermi_level_above_the_conduction_edge_eV": 1.734, "fermi_level_above_the_valence_edge_eV": 2.888, "absorption_edge's_rise_eV": 1.881, "optical_mass_in_electron_masses": 0.591, "unscreened_plasma_energy_eV": 2.48}, "undoped_in_a_uniform_background": {"gap_change_eV": -0.057, "fermi_level_above_the_conduction_edge_eV": 1.785, "absorption_edge's_rise_eV": 1.954, "optical_mass_in_electron_masses": 0.583, "unscreened_plasma_energy_eV": 2.5}, "undoped_with_rigid_bands": {"fermi_level_above_the_conduction_edge_eV": 1.769, "absorption_edge's_rise_eV": 1.994, "optical_mass_in_electron_masses": 0.584, "optical_mass_by_axis": {"across c": 0.592, "along c": 0.57}, "unscreened_plasma_energy_eV": 2.5, "states_at_the_fermi_level_per_eV_cm3": 3.3e+21}, "rigid_bands'_change_with_spin_orbit_coupling": {"fermi_level's_depth_eV": 0.0, "optical_mass_percent": 0}}, "band_at_the_fermi_surface": {"slope_over_the_undoped_band's": 0.99, "with_only_the_seven_nearest_put_down_to_the_array": 0.99, "with_the_array's_own_slowing": 0.98, "weight_kept_percent": 96, "on_the_dopant_percent": 1.6, "mostly_in_its_shell": "s", "on_the_replaced_atom_when_undoped_percent": 2.6}, "scattering_potential_for_electrons_eV_ang3": 14.0}, "TASK, a meta-GGA made for band gaps": {"k_mesh": "6×6×6, shifted off Γ", "spin": "It was run without spin.", "outcome": "Each dopant gives 1 free electron to the host's conduction band, or 2.6×10²¹ cm⁻³.", "undoped_gap_eV": 2.068, "gap_change_eV": -0.151, "conduction_edge": {"shift_eV": -0.185, "weight_kept_percent": 99, "on_the_dopant_percent": 2.1}, "valence_edge": {"shift_eV": -0.034, "weight_kept_percent": 75, "on_the_dopant_percent": 0.0, "split_between": [{"shift_eV": -0.631, "weight_percent": 9}, {"shift_eV": -0.034, "weight_percent": 74}]}, "free_electrons": {"with_the_dopant": {"fermi_level_above_the_conduction_edge_eV": 1.684, "fermi_level_above_the_valence_edge_eV": 3.601, "absorption_edge's_rise_eV": 1.765, "optical_mass_in_electron_masses": 0.567, "unscreened_plasma_energy_eV": 2.54}, "undoped_in_a_uniform_background": {"gap_change_eV": -0.145, "fermi_level_above_the_conduction_edge_eV": 1.741, "absorption_edge's_rise_eV": 1.827, "optical_mass_in_electron_masses": 0.556, "unscreened_plasma_energy_eV": 2.56}, "undoped_with_rigid_bands": {"fermi_level_above_the_conduction_edge_eV": 1.711, "absorption_edge's_rise_eV": 1.943, "optical_mass_in_electron_masses": 0.559, "optical_mass_by_axis": {"across c": 0.567, "along c": 0.545}, "unscreened_plasma_energy_eV": 2.55, "states_at_the_fermi_level_per_eV_cm3": 3.2e+21}}, "band_at_the_fermi_surface": {"slope_over_the_undoped_band's": 0.99, "with_only_the_seven_nearest_put_down_to_the_array": 0.98, "with_the_array's_own_slowing": 0.98, "weight_kept_percent": 96, "on_the_dopant_percent": 1.4, "mostly_in_its_shell": "s", "on_the_replaced_atom_when_undoped_percent": 2.7}, "scattering_potential_for_electrons_eV_ang3": 16.0}, "LAK, a meta-GGA made for gaps and bonding": {"k_mesh": "6×6×6, shifted off Γ", "spin": "It was run without spin.", "outcome": "Each dopant gives 1 free electron to the host's conduction band, or 2.6×10²¹ cm⁻³.", "undoped_gap_eV": 1.464, "gap_change_eV": -0.066, "conduction_edge": {"shift_eV": -0.106, "weight_kept_percent": 99, "on_the_dopant_percent": 2.5}, "valence_edge": {"shift_eV": -0.04, "weight_kept_percent": 75, "on_the_dopant_percent": 0.1, "split_between": [{"shift_eV": -0.608, "weight_percent": 9}, {"shift_eV": -0.04, "weight_percent": 75}]}, "free_electrons": {"with_the_dopant": {"fermi_level_above_the_conduction_edge_eV": 1.698, "fermi_level_above_the_valence_edge_eV": 3.097, "absorption_edge's_rise_eV": 1.857, "optical_mass_in_electron_masses": 0.587, "unscreened_plasma_energy_eV": 2.49}, "undoped_in_a_uniform_background": {"gap_change_eV": -0.026, "fermi_level_above_the_conduction_edge_eV": 1.746, "absorption_edge's_rise_eV": 1.945, "optical_mass_in_electron_masses": 0.578, "unscreened_plasma_energy_eV": 2.51}, "undoped_with_rigid_bands": {"fermi_level_above_the_conduction_edge_eV": 1.737, "absorption_edge's_rise_eV": 1.962, "optical_mass_in_electron_masses": 0.579, "optical_mass_by_axis": {"across c": 0.585, "along c": 0.567}, "unscreened_plasma_energy_eV": 2.51, "states_at_the_fermi_level_per_eV_cm3": 3.3e+21}}, "band_at_the_fermi_surface": {"slope_over_the_undoped_band's": 0.99, "with_only_the_seven_nearest_put_down_to_the_array": 0.99, "with_the_array's_own_slowing": 0.98, "weight_kept_percent": 96, "on_the_dopant_percent": 1.7, "mostly_in_its_shell": "s", "on_the_replaced_atom_when_undoped_percent": 2.7}, "scattering_potential_for_electrons_eV_ang3": 16.0}, "agreement": "The methods agree on the number of free carriers. At the undoped lattice the gap narrows in HSE06, r²SCAN, TASK and LAK. Against the rigid bands', the optical mass changes by no more than 8% in HSE06, r²SCAN, TASK and LAK."}, "run_times": ["PBEsol relaxation of a doped cell in VASP, 6 runs (72 atoms): 377 to 1,213 s each on 8 vCPUs (AMD EPYC).", "r²SCAN relaxation of a doped cell in VASP, 3 runs (72 atoms): 855 to 3,002 s each on 32 vCPUs (AMD EPYC, Intel Xeon).", "r²SCAN relaxation of a doped cell in VASP (32 atoms): 401 s on 16 vCPUs (AMD EPYC).", "r²SCAN bands of the doped cell in VASP (32 atoms): 490 s on 16 vCPUs (AMD EPYC).", "r²SCAN stress of the doped cell in VASP (32 atoms): 686 s on 16 vCPUs (AMD EPYC).", "r²SCAN stress of the undoped cell in VASP (32 atoms): 1,227 s on 16 vCPUs (AMD EPYC).", "r²SCAN bands of the undoped cell in VASP (32 atoms): 494 s on 16 vCPUs (AMD EPYC).", "r²SCAN bands of the undoped cell with carriers in a uniform background in VASP (32 atoms): 445 s on 16 vCPUs (AMD EPYC).", "TASK bands of the doped cell in VASP (32 atoms): 1,171 s on 16 vCPUs (AMD EPYC).", "TASK bands of the undoped cell in VASP (32 atoms): 482 s on 16 vCPUs (AMD EPYC).", "TASK bands of the undoped cell with carriers in a uniform background in VASP (32 atoms): 405 s on 16 vCPUs (Intel Xeon).", "LAK bands of the doped cell in VASP (32 atoms): 544 s on 16 vCPUs (AMD EPYC).", "LAK bands of the undoped cell in VASP (32 atoms): 256 s on 16 vCPUs (AMD EPYC).", "LAK bands of the undoped cell with carriers in a uniform background in VASP (32 atoms): 278 s on 16 vCPUs (AMD EPYC).", "HSE06 bands of the doped cell in VASP (32 atoms): 2,776 s on 32 vCPUs (AMD EPYC).", "HSE06 bands of the undoped cell in VASP (32 atoms): 2,194 s on 32 vCPUs (Intel Xeon).", "HSE06 bands of the undoped cell with carriers in a uniform background in VASP (32 atoms): 1,983 s on 32 vCPUs (AMD EPYC)."]}